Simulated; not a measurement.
{"formula": "Ti3Ir", "space_group": "Pm-3n", "property": "optical response and colour of a metal", "method": {"name": "r²SCAN", "program": "dft", "known_error": "In our tests on 21 metals, its reflectance near 633 nm missed the measured one by 4 percentage points in the median, but by 19 to 28 in copper, TiN and AuAl₂, and in an earlier test by 38 in VN."}, "notes": ["The spectrum is that of independent particles, without local fields or spin–orbit coupling. The free electrons' damping isn't calculated, but taken as 0.1 eV. The transitions between bands are smeared by 0.1 eV, and their lifetimes, which would smooth peaks and dips, are left out.", "A reflectance is a flat surface's at normal incidence, and the colour is that of its mirror reflection in daylight. They and ε are means over polarisations. The film is free-standing and has that mean ε, and the sunlight is AM1.5G. The sphere is far smaller than the wavelength, and a value for a range is a mean over photon energy.", "These are the figures of the magnetic order that is given, and can change much with that order. The plasma energy and colour can be far off if the moments are false. Its magnetic order, with its orbitals, has less symmetry than the structure, and so adds to any difference between polarisations. Domains, or warmth, would average that part out.", "The lowest plasmon is taken as the first energy at which ε₁ rises through zero with an ε₂ under 2, or under 5 if that zero is sharp. The strongest peak of energy loss can lie far higher. Over 8 eV ε₁ often grazes zero, so the plasmon can be many eV wide, and another zero could have counted. Its energy hasn't been tested against measurement."], "caution": "The crystal's structure or ground state is in some doubt; see the notes after the results.", "values": {"unscreened_plasma_energy_of_free_electrons_eV": 3.28, "lowest_plasmon_eV": 10.46, "interband_onset_eV": null, "reflectance_percent": {"450 nm": 54, "550 nm": 64, "633 nm": 65, "650 nm": 65}, "permittivity_at_633_nm": {"ε1": -6.6, "ε2": 33}, "interband_ε2": {"0.5 eV": 110, "0.75 eV": 71, "1 eV": 37, "1.25 eV": 26, "1.5 eV": 36, "2 eV": 31, "3 eV": 11, "5 eV": 10}, "plasmonic_quality_−ε1/ε2_at_633_nm": 0.2, "colour_CIELAB": {"L*": 84, "a*": -1, "b*": 9, "C*": 9}, "sunlight_absorbed_by_an_opaque_piece_percent": 38, "daylight_through_a_10_nm_film_percent": 18, "absorption_of_a_small_sphere_in_water_um2_per_um3": {"400 to 700 nm": 15, "700 to 1350 nm": 4.0}, "mean_interband_ε2_from_800_to_2500_nm": 51}, "structure": {"cell": {"a": 5.004}, "sites": [["Ti", "6c", 0.25, 0, 0.5], ["Ir", "2a", 0, 0, 0]], "relaxed_in": "r²SCAN", "starting_structure": "a measured one from the Crystallography Open Database"}, "ground_state": {"method": "r²SCAN", "program": "dft", "energy_above_hull_meV_per_atom": 0, "magnetic_order": "ferrimagnetic", "kind_of_order_is_decided_in_this_method": false}, "notes_on_the_results": {"notes": ["The mean ε₁ first rises through zero at 1.21 eV, but with an ε₂ of 27 that is too damped to count as a plasmon. The lowest zero that is sharp, or has little loss, is the plasmon at 10.46 eV.", "Up to 8 eV, the mean ε₂ of the transitions between bands has local peaks of 38 at 1.6 eV and 20 at 4.0 eV. It is already over 1 at 0.3 eV, the lowest energy that is looked at, so no onset is given. A clear window, in which it stays under 1 just above the plasmon, is looked for only where the plasmon lies under 5 eV.", "Between 0.5 and 5 eV, a small sphere of it in water absorbs with its most prominent peak at 2.96 eV, where its cross-section for each volume is 27 μm² per μm³ and ε is −0.67 + 11i. By 5 eV that cross-section has risen further, to 51. The sphere's plasmon needs ε₁ near −3.5 and a small ε₂.", "From 1.67 eV to 1.74 eV, ε₁ is negative for one polarisation and positive for another. But to count as hyperbolic it has to be larger in size than ε₂ in both, and no such range is 0.05 eV wide. Within that stretch it comes nearest at 1.74 eV, where ε is −0.34 + 35i along c and 0.33 + 38i along b.", "The remaining notes are on the crystal's structure and ground state.", "The magnetic order is undecided, since the lowest states are too close to rank with confidence. DFT often gives a metal weak moments that the real one lacks, so this one's may not be real."]}, "run_times": {"this_property": ["r²SCAN single point with independent-particle optics (8 atoms, 686 k-points, 79 empty bands, spin-polarised): 14 min on 4 vCPUs (AMD EPYC)."]}}